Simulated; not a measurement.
{"formula": "Fe2Ni9Sn", "space_group": "P4/mmm", "property": "band gap", "method": {"name": "HSE06, without phonons or spin–orbit coupling", "program": "dft", "known_error": "In our tests HSE06 closed several narrow gaps, of up to 0.3 eV, and an optical one of 0.75 eV. A zero can also be false where the real crystal has a lower symmetry."}, "notes": ["The remaining notes are on the crystal's structure and ground state.", "r²SCAN puts the magnetic metals Cr, Fe and Co too low in energy beside many of their compounds, so one that has been made can seem unstable, most of all where that element is among its competing phases.", "r²SCAN can give a metal moments that are too large, or that the real one lacks, and can choose the wrong order."], "caution": "The crystal's structure or ground state is in some doubt; see the notes after the results.", "values": {"band_gap_eV": 0.0}, "structure": {"cell": {"a": 3.587, "c": 10.673}, "sites": [["Fe", "2g", 0, 0, 0.3394], ["Ni", "1c", 0.5, 0.5, 0], ["Ni", "2e", 0, 0.5, 0.5], ["Ni", "2h", 0.5, 0.5, 0.3389], ["Ni", "4i", 0, 0.5, 0.1811], ["Sn", "1a", 0, 0, 0]], "relaxed_in": "r²SCAN", "starting_structure": "a calculated one from the Alexandria database"}, "ground_state": {"method": "r²SCAN", "program": "dft", "energy_above_hull_meV_per_atom": 18, "band_gap_eV": 0.0, "band_gap_with_spin_orbit_eV": 0.0, "magnetic_order": "ferromagnetic", "kind_of_order_is_decided_in_this_method": false}, "notes_on_the_results": {"notes": ["Neither spin has a gap at the Fermi level in HSE06.", "The remaining notes are on the crystal's structure and ground state.", "The magnetic order is undecided, since the lowest states are too close to rank with confidence."]}, "run_times": {"this_property": ["HSE06 single point with band energies (12 atoms, 128 k-points, bands at 6 k-points, spin-polarised): 1.8 min on 16 vCPUs (AMD EPYC).", "HSE06 single point (12 atoms, 128 k-points, spin-polarised): 57 s on 16 vCPUs (AMD EPYC).", "Together these used 44 vCPU-minutes."]}}